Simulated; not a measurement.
{"fragment": "BH", "formula": "BH", "face": "Ir(111)", "about": "Part of a network of reactions for the thermal atomic layer deposition of Ir on itself. The slab was cut from the crystal at rev-vdW-DF2's lattice (a = 3.859 Å), and is 11.1 Å thick, with its lowest 67% of atoms held. In rev-vdW-DF2's tests of this slab with Cl, CO and an adatom, a finer k-mesh than the energies' moved an energy of adsorption by up to 0.02 eV (1.0%), a wider cell (where the site was the same) by 0.05 eV (2.3%), and more held layers by 0.06 eV (2.9%), where the percentages are of those energies' mean size.", "method": "Plane-wave PAW DFT. rev-vdW-DF2 made the structures and vibrations, from starts that learned potentials proposed, and r²SCAN+rVV10, optB88-vdW and RPBE are single points on those structures. optB88-vdW is close kin to rev-vdW-DF2, so their agreement shows little, and RPBE has no dispersion, so it binds large fragments too weakly. A star marks what is adsorbed. Each fragment is alone in its cell on a clean face, where a film that grows is crowded and rough. Energies are electronic, with no zero-point energy unless they say so. The slab is Ir96, with its lowest 64 atoms held, in a cell of 1.03 nm² by 27.5 Å, with a dipole correction. Its k-mesh is 2×2 shifted for structures and 3×3 shifted for energies, which are extrapolated from a Gaussian smearing of 0.2 eV. Each energy had a search for lower electronic states. rev-vdW-DF2's also tested for a magnet, and the other methods have spin only where it found one. Free molecules and solids were relaxed in rev-vdW-DF2 too, in cells and meshes of their own, and each method has one cutoff for them and the slab. Atoms count as bonded within 1.22 times the sum of their covalent radii plus 0.1 Å, and hollows of different stacking aren't told apart. Wavenumbers are with the slab held still, so by the reduced mass the stretch of a bond to one of its atoms is too low, by up to about half where that atom is much the lighter.", "search": "The learned potential PET-MAD relaxed 32 starts, which were made by docking it at random sites. It then tried 16 changes to the lowest. Another learned potential relaxed 48 more starts. DFT relaxed 2 of the proposed structures.", "known_errors": ["Against 9 binding energies of H, O and small molecules on Ru, Rh and Ir, derived from measurements, the mean absolute error was 0.33 eV (29% of the mean size) in rev-vdW-DF2, 0.49 (43%) in r²SCAN+rVV10, 0.33 (29%) in optB88-vdW and 0.29 (25%) in RPBE. In rev-vdW-DF2, all of them were too strong. RPBE's error is mostly that of NH₃ and two alkanes, which it binds too weakly or not at all. In rev-vdW-DF2, 7 differences between them of over 0.2 eV (0.61 on average) were 25% off, and 100% had the right sign. So rev-vdW-DF2 missed our pass mark (0.2 eV and 25%, with differences under 50% off and 85% right in sign). Trends between faces are barely tested. No measured case had a halogen, a precursor or a large ligand, or was on Mo or a compound.", "A random 75 early fragments were searched again, about three times as hard and from another seed. In rev-vdW-DF2 that found a state over 0.1 eV lower (3% of a mean formation energy) in 6 of them, by at most 0.8 eV. The larger ones among them had had about 50 to 65 starts on PET-MAD, where later ones have 112."], "formation_energy_eV": {"reaction": "BH3(g) → BH* + H2(g)", "rev-vdW-DF2": -2.21, "r²SCAN+rVV10": -2.36, "optB88-vdW": -2.07, "RPBE": -1.87, "range": "0.49 eV, 23% of their mean size (0.29 eV without RPBE)", "signs": "agree"}, "in_rev-vdW-DF2": {"bonded": "B to 3 Ir", "bonds_to_the_slab_Å": {"B1–Ir(s)": [2.11, 2.12, 2.12]}, "own_bonds_Å": {"B1–H2": 1.2}, "bader_charge_e": 0.3, "bader_charges_e": {"B1": 0.83, "H2": -0.53}, "work_function_eV": {"clean": 5.75, "with_it": 5.76}, "d_band_centre_of_the_bonded_atoms_when_clean_eV": -2.13, "largest_move_of_a_slab_atom_Å": 0.09, "wavenumbers_cm-1": "316 333 560 568 572 2528", "poses_and_their_eV_above_it_on_the_structures_mesh": [["B to 3 Ir", 0.0], ["B to 3 Ir", 0.11]], "structure_Å": "B1 0.00 0.00 1.41; H2 0.00 0.00 2.61; Ir(s) -1.43 -0.80 0.06; Ir(s) 1.40 -0.81 0.06; Ir(s) -0.02 1.64 0.06"}, "run_times": ["a search for a fragment's poses with the learned potential PET-MAD (98 atoms): 113 s on 16 vCPUs (AMD EPYC).", "relaxations with a learned potential, and not DFT (98 atoms): 2 s on one shared H100.", "rev-vdW-DF2 relaxation of a slab, 3 runs (96 to 98 atoms): 58 to 118 s each on 16 vCPUs (AMD EPYC).", "rev-vdW-DF2 single point on a slab, with a search for lower electronic states, 3 runs (96 to 98 atoms): 30 to 705 s each on 16 vCPUs (AMD EPYC).", "r²SCAN+rVV10 single point on a slab, with a search for lower electronic states, 2 runs (96 to 98 atoms): 206 to 341 s each on 16 vCPUs (AMD EPYC).", "optB88-vdW single point on a slab, with a search for lower electronic states, 2 runs (96 to 98 atoms): 52 to 112 s each on 16 vCPUs (AMD EPYC).", "RPBE single point on a slab, with a search for lower electronic states, 2 runs (96 to 98 atoms): 39 to 92 s each on 16 vCPUs (AMD EPYC).", "rev-vdW-DF2 force constants of an adsorbate by finite differences in the DFT code (98 atoms): 394 s on 16 vCPUs (AMD EPYC)."]}